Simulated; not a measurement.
{"formula": "LaAl2Ge2", "space_group": "P-3m1", "property": "phonon-limited electrical resistivity", "method": {"name": "Harmonic phonons and their coupling to the electrons by linear response in r²SCAN, without spin–orbit coupling, and then the Boltzmann equation, whose result our own script scales to the converged plasma energy", "program": "dft", "known_error": "In our tests it gave 0.35 to 1.6 times the measured resistivities of 37 compounds, and typically 0.85 times."}, "notes": ["The mesh of phonons stands for a supercell 13 Å wide. The electrons' smearing of 0.4 eV, with which the phonons were calculated, can hide a weak charge-density wave. For the sums over the Fermi surface, the phonons and their coupling were interpolated onto a much denser mesh.", "The resistivity that is given without an axis is the inverse of the conductivity's mean over directions, the mean free path is a mean too, and the plasma energy a root mean square.", "In our tests on 20 superconductors, λ in r²SCAN was typically 1.5 times the value inferred from experiment."], "caution": "Some of these results are doubtful; see the notes after them.", "values": {"resistivity_300K_microohm_cm": 24, "resistivity_by_axis_300K_microohm_cm": {"a": 18, "c": 110}, "resistivity_rise_300K_percent_per_K": 0.36, "resistivity_77K_microohm_cm": 4.1, "resistivity_of_8nm_wire_along_best_of_three_axes_300K_microohm_cm": 29, "current_weighted_mean_free_path_300K_nm": 7.7, "drude_lifetime_300K_fs": 10, "electronic_thermal_conductivity_by_wiedemann_franz_300K_W_per_m_K": 30, "plasma_energy_eV": 4.4, "plasma_energy_by_axis_eV": {"a": 5.2, "c": 1.9}, "root_mean_square_fermi_speed_1e6_m_per_s": 0.69, "states_of_both_spins_at_fermi_level_per_eV_per_atom": 0.35, "electron_phonon_coupling_lambda": 0.38, "transport_electron_phonon_coupling": 0.41, "phonon_energy_below_which_half_of_the_transport_coupling_lies_meV": 14, "phonon_energy_below_which_half_of_the_resistivity_at_77K_lies_meV": 11}, "structure": {"cell": {"a": 4.285, "c": 7.07}, "sites": [["La", "1a", 0, 0, 0], ["Al", "2d", "1/3", "2/3", 0.3644], ["Ge", "2d", "1/3", "2/3", 0.7271]], "relaxed_in": "r²SCAN", "starting_structure": "a measured one from the Crystallography Open Database"}, "ground_state": {"method": "r²SCAN", "program": "dft", "energy_above_hull_meV_per_atom": 0, "magnetic_order": "none"}, "notes_on_the_results": {"notes": ["In μΩ cm, the resistivity is 1207 times the transport coupling, λ_tr, over the square of the plasma energy in eV, times 0.96 for how fully 300 K excites the phonons, and times 0.99 for the rest: the current favours the states that scatter least, and the bands change within kT of the Fermi level. The rise with temperature and the value at 77 K are by Ziman's formula, which at 77 K lay 10 to 80% above the full Boltzmann equation in our tests.", "The wire is a square one along a, the best of three directions at right angles, whose walls scatter every electron diffusely. Wires in other directions may differ: in our two tests on cubic metals, they gave up to 7% more in NiAl, and about twice as much in ReO₃.", "The mean free path isn't scaled to the converged plasma energy, and its convergence with the mesh for the Fermi surface wasn't checked. With an eighth of the points on the mesh for the Fermi surface, the resistivity comes out 2% lower, and changes by up to 2% along single directions, and the wire's differs by 2%. The full mesh's density of states is within 3% of the converged one. The phonons' own mesh wasn't refined. At q = (0.5, 0, 0) and q = (0.5, 0, 0.5) in the reciprocal axes of the cell that is given, where a distortion would double the primitive cell, the phonons are merely interpolated, so an instability there could be missed."]}, "run_times": {"this_property": ["r²SCAN single point, 2 runs (5 atoms): 5 s (108 k-points) and 12 s (972 k-points) on 4 vCPUs (AMD EPYC).", "r²SCAN relaxation (5 atoms, 450 k-points, 3 steps): 10 s on 4 vCPUs (AMD EPYC).", "r²SCAN DFPT electron–phonon coupling with its ground state, Boltzmann resistivity and Eliashberg equations (5 atoms, 486 k-points, 18-point q-mesh, 9,216-point fine k- and q-mesh): 22 min on 60 vCPUs (Intel Xeon).", "Together these used 22 vCPU-hours."]}}